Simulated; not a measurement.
{"series": "Crystals of Ta with 4 ligands bound by 1 O, 1 ligand bound by 2 O", "what_changes": "the ligands, or the crystal's form", "about": "These values are gathered from the members' own records, and the series may have further members that aren't given here. A pair of members is compared in the methods that have both. The methods disagree on it if two put it in opposite orders, each by more than any stated margin, and it's otherwise too close to tell if one is within that margin. Signs are counted likewise. A percentage is null where the mean size is within the margin. Agreement between methods doesn't show that they're right.", "quantities": [{"quantity": "the static energy of sublimation, in kJ/mol", "methods_and_checks": ["Plane-wave PAW DFT in VASP 6.6.1, at 520 eV, without spin–orbit coupling. rev-vdW-DF2 relaxed the crystal, with its cell and in its starting symmetry unless a mode at Γ proved clearly unstable, and the free molecule. r²SCAN-D4, r²SCAN+rVV10 and, in all but the dearest crystals, PBE0-D4 are single points on those structures. The compound is taken to stay this crystal and to evaporate whole: melting, other crystal forms, the loss of a ligand and decomposition weren't calculated, so a value doesn't show that it can be sublimed. In a check against measurements, rev-vdW-DF2 met our marks for enthalpies and temperatures, but missed our mark for changes between like compounds. They're mostly halides, carbonyls, cyclopentadienyls and β-diketonates, with no amide or alkoxide. Some vibrations, single points and gases' shapes were redone after its first scores. On 69 measured crystals the enthalpy's mean error was 13% in rev-vdW-DF2, 13% in r²SCAN-D4, 19% in r²SCAN+rVV10 and 11% in PBE0-D4, with biases of +8%, +3%, +17% and +3%. Part of that is the measurements', as two of one compound differ by 13% on average, in the 39 that have several. In rev-vdW-DF2 the change between 92 like pairs was off by 14 kJ/mol (81% of its mean size), with the right sign in 40 of the 53 changes of 10 kJ/mol or more. On 29, the kelvins at which a measured pressure is reached were off by 8%, 12%, 8% and 12%, in that order of methods, and the pressures by a mean 1.0, 1.6, 1.0 and 1.7 powers of ten. For the 16 metal-organics, hypothetical packings included, log10 of the calculated pressure over the measured one averaged +1.2, +1.9, +0.1 and +2.4, and 9 M(acac)3's entropies of sublimation were 12 to 20% too high, which r²SCAN+rVV10's high enthalpies offset. Hypothetical packings were off by 24% in 25 enthalpies and 15% in 6 temperatures, in rev-vdW-DF2. The worst temperature, ZrBr4's, was off by -44%."], "members": [{"member": "Ta(acac)(OMe)4 (acac is CC(=O)C=C(C)[O-]; OMe is C[O-]) in Pbca, COD 7702500", "rev-vdW-DF2": 127.4, "r²SCAN-D4": 118.3, "r²SCAN+rVV10": 138.4, "PBE0-D4": 108.8}, {"member": "Ta(acac)(OEt)4 (acac is CC(=O)C=C(C)[O-]; OEt is CC[O-]) in P2_1/c, COD 7204695", "rev-vdW-DF2": 132.2, "r²SCAN-D4": 119.7, "r²SCAN+rVV10": 139.2, "PBE0-D4": 110.6}], "agreement": {"margin": 2.0, "all methods": {"on_each_member's_sign": {"agree": 2, "disagree": 0}, "on_each_pair's_order": {"agree": 0, "disagree": 0, "too_close_to_tell": 1}}, "r²SCAN-D4 against rev-vdW-DF2": {"on_each_member's_sign": {"agree": 2, "disagree": 0}, "on_each_pair's_order": {"agree": 0, "disagree": 0, "too_close_to_tell": 1}, "mean_difference": -10.8, "mean_absolute_difference_as_percent_of_the_mean_size": 8.3, "mean_absolute_difference_in_changes_between_members_as_percent_of_their_mean_size": 70.8}, "r²SCAN+rVV10 against rev-vdW-DF2": {"on_each_member's_sign": {"agree": 2, "disagree": 0}, "on_each_pair's_order": {"agree": 0, "disagree": 0, "too_close_to_tell": 1}, "mean_difference": 9.0, "mean_absolute_difference_as_percent_of_the_mean_size": 6.9, "mean_absolute_difference_in_changes_between_members_as_percent_of_their_mean_size": 83.3}, "PBE0-D4 against rev-vdW-DF2": {"on_each_member's_sign": {"agree": 2, "disagree": 0}, "on_each_pair's_order": {"agree": 0, "disagree": 0, "too_close_to_tell": 1}, "mean_difference": -20.1, "mean_absolute_difference_as_percent_of_the_mean_size": 15.5, "mean_absolute_difference_in_changes_between_members_as_percent_of_their_mean_size": 62.5}}}]}